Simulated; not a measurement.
{"formula": "Ta2O5", "space_group": "Cm", "property": "point defect", "of": {"defect": "N on O's site", "site": ["O", "2a", 0.3158, 0, 0.161]}, "method": {"name": "HSE06 supercell at one k-point, with the atoms held where r²SCAN left them after a search in PBEsol, and corrected for its size", "program": "VASP 6.6.1, with our DFT code for the band gap and the permittivities, and pydefect 0.10.1 for the correction"}, "notes": ["In such a compound of Ta, HSE06's gap may be too wide as well as too narrow, and the levels' depths err with it.", "The remaining notes are on the crystal's structure and ground state.", "In a wide-gap oxide of Ti, V, Nb, Ta, Mo or W, the gap in r²SCAN is typically 0 to 15% below the measured edge of absorption, by our tests."], "caution": "Some of these results are doubtful; see the notes after them.", "structure": {"cell": {"a": 12.646, "b": 6.989, "c": 7.149, "beta": 121.84}, "sites": [["Ta", "2a", 0, 0, 0], ["Ta", "2a", 0.0483, 0, 0.5536], ["Ta", "2a", 0.4796, 0, 0.4523], ["Ta", "2a", 0.5438, 0, 0.0457], ["Ta", "4b", 0.2739, 0.2641, 0.0405], ["O", "2a", 0.0739, 0, 0.3191], ["O", "2a", 0.3158, 0, 0.161], ["O", "2a", 0.5091, 0, 0.7393], ["O", "2a", 0.5946, 0, 0.3662], ["O", "2a", 0.7285, 0, 0.1449], ["O", "2a", 0.8262, 0, 0.9457], ["O", "2a", 0.9562, 0, 0.7042], ["O", "4b", 0.1249, 0.208, 0.0603], ["O", "4b", 0.165, 0.1949, 0.737], ["O", "4b", 0.4238, 0.2005, 0.9943], ["O", "4b", 0.4255, 0.269, 0.3751]], "relaxed_in": "r²SCAN", "starting_structure": "a calculated one from the Materials Project"}, "values": {"host_band_gap_eV": 4.64, "stable_charges": [3, 1, -1], "further_charges_may_be_stable": true, "transition_levels": [{"charges": "+3/+1", "above_valence_band_eV": 1.85, "below_conduction_band_eV": 2.79}, {"charges": "+1/-1", "above_valence_band_eV": 2.11, "below_conduction_band_eV": 2.53}]}, "ground_state": {"method": "r²SCAN", "program": "our DFT code", "energy_above_hull_meV_per_atom": 56, "magnetic_order": "none"}, "notes_on_the_results": {"notes": ["Charges from +3 to −1 were calculated, in a supercell of 84 atoms whose images lie 10.0 Å apart. There, at one mean-value k-point, away from Γ, VASP relaxed 17 defect structures with PBEsol, and then, with r²SCAN, the best at each charge that the defect held. A relaxation stops, often at its first step in the second functional, once it is predicted to gain under 4 meV more in the first or 8 meV in the second, and that gain is counted. One that runs out of steps may have up to 50 meV left. The size correction (after Kumagai and Oba) uses a static permittivity of 22 to 33 by axis. Of three sites it is on the one that is lowest at a charge of −1, by 0.14 and 0.31 eV in PBEsol. Its other charges were started only there, and on another site its levels may differ. Of the eleven sites that O has, only three were calculated.", "VASP then ran HSE06 on five of the defect's structures and on the perfect cell, with the atoms held. Those are the states that were stable in r²SCAN or might become so, and the hybrid hasn't tested any other charge. The valence-band top is the perfect cell's highest level, moved by r²SCAN's step from its k-point to the true top, and the gap of 4.6 eV is HSE06's by our DFT code. These values leave out spin–orbit coupling, which narrows the ground state's gap by 0.04 eV.", "As the Fermi level rises through the gap, the defect's charge goes from +3 to +1, then −1. (+3/+1) lies 1.85 eV above the valence-band top and 2.79 eV below the conduction-band bottom. It takes more than one electron at once (negative U), and there the charge +2 lies 0.48 eV higher. (+1/−1) lies 2.11 eV above the valence-band top and 2.53 eV below the conduction-band bottom. It takes more than one electron at once (negative U), and there the charge 0 lies 0.49 eV higher.", "Counting from the valence-band top, the study from r²SCAN's energies, in the same gap, has (+3/+1) at 1.80 eV; (+1/−1) at 2.01 eV.", "At a charge of −1, it has 3 Ta at 1.95 Å and 2 O at 2.42 Å, where O had 3 Ta at 1.99 to 2.02 Å and 2 O at 2.36 Å. At a charge of +1, it has 3 O at 1.47 to 2.42 Å and 3 Ta at 2.00 to 2.16 Å, where O had 3 Ta at 1.99 to 2.02 Å and 2 O at 2.36 Å, and lies 0.5 Å off the site, and one O atom has moved 0.8 Å towards the defect's site. At a charge of +3, it has 3 O at 1.35 to 2.55 Å and 1 Ta at 2.03 Å, where O had 3 Ta at 1.99 to 2.02 Å and 2 O at 2.36 Å (of which 2 Ta are now 2.21 to 2.89 Å away), and lies 0.5 Å off the site, and one O atom has moved 1.1 Å towards the defect's site.", "No charge more positive than +3 was calculated, though it may reach one, so a level may be missing. Only the nearest neighbours are listed, so longer bonds may be left out.", "The remaining notes are on the crystal's structure and ground state.", "The crystal lies 56 meV per atom above another structure of this formula, one built by analogy with a form of Nb₂O₅, in space group C2/c.", "Another structure of this formula, one from the Materials Project in space group C2/m, lies 42 meV per atom below the crystal."], "on_the_method": {"known_error": "Only two deep acceptors' levels were checked, which were 0.06 and 0.13 eV deeper than measured."}}, "run_times": {"this_property": ["Our DFT code, r²SCAN single point (21 atoms, 48 k-points): 16 s on 4 vCPUs (AMD EPYC).", "Our DFT code, HSE06 single point with band energies (21 atoms, 3×3×3 k-mesh, bands at 6 k-points): 1.9 min on 16 vCPUs (AMD EPYC).", "Our DFT code, r²SCAN single point with band energies (21 atoms, 75 k-points, bands at 4 k-points): 26 s on 4 vCPUs (AMD EPYC).", "Our DFT code, r²SCAN DFPT Γ-point phonons, permittivity and Born charges with their ground state (21 atoms, 48 k-points, further k-points of its own for the field's response): 69 s on 16 vCPUs (AMD EPYC).", "pydefect, finite-size charge corrections, 22 runs: 2 to 4 s each on 4 vCPUs, summing to 56 s.", "Its runs, timed or not, include those on the perfect crystal, and the semilocal search for the defect's structures."]}}